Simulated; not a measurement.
{"formula": "Cs2AgCo3F12", "space_group": "C2/m", "property": "relaxed structure and formation energy", "method": {"name": "r²SCAN+U (U = 2.3 eV on Co)", "program": "dft", "known_error": "On oxides and halides with a U in our tests, it missed measured formation enthalpies by 0.03 eV per atom and volumes by 1% on average. Its competing phases and elements may have used any of our builds. Put on one zero, their energies agreed within 0.13 meV per atom in nine of ten, but about one magnetic run in fifty ended in another state."}, "notes": ["The hull is built from a list of measured and predicted phases of these elements, in the same method. Most of those were relaxed by a learned potential and then loosely by DFT, which in a few left the potential's cell as it was.", "The energies of the metals with a U, and of O₂, F₂ and Cl₂, each have a shift that is fitted to measured formation enthalpies.", "In our tests on fluorides of Cr and Co, the method favoured the metal's higher valence by about 0.2 eV per metal atom, which bears on the energy above the hull.", "A label such as Co1 counts that element's sites, in the structure's order.", "The formation energy is relative to bcc Cs, fcc Ag, Co's fitted energy and F₂'s fitted energy.", "In our tests on five chlorides and bromides, the gap in r²SCAN with a U was up to 1.5 eV too narrow. We have tested no fluoride, whose gap may be several eV too narrow.", "r²SCAN+U can choose the wrong magnetic order, or give one to a crystal that really has none.", "With a U, an order of the d orbitals can distort a crystal far more than it really does."], "caution": "Some of these results are doubtful; see the notes after them.", "structure": {"cell": {"a": 12.61, "b": 7.408, "c": 7.51, "beta": 125.08}, "sites": [["Cs", "4i", 0.3952, 0, 0.6333], ["Ag", "2a", 0, 0, 0], ["Co", "2c", 0, 0, 0.5], ["Co", "4e", 0.25, 0.25, 0], ["F", "4i", 0.0879, 0, 0.3697], ["F", "4i", 0.2758, 0, 0.1053], ["F", "8j", 0.1157, 0.1915, 0.694], ["F", "8j", 0.1239, 0.2755, 0.0478]], "relaxed_in": "r²SCAN+U (U = 2.3 eV on Co)", "before_relaxation": {"source": "a calculated one from the Alexandria database", "space_group": "R-3m", "cell": {"a": 7.478, "c": 18.705}, "sites": [["Cs", "6c", 0, 0, 0.3784], ["Ag", "3a", 0, 0, 0], ["Co", "9d", 0.5, 0, 0.5], ["F", "18h", 0.126, 0.874, 0.1771], ["F", "18h", 0.15, 0.85, 0.9369]]}}, "values": {"formation_energy_eV_per_atom": -2.332, "energy_above_hull_meV_per_atom": 0, "band_gap_eV": 0.89, "gap_is_direct": false, "least_direct_gap_eV": 0.91, "density_g_per_cm3": 4.5, "volume_Å3_per_atom": 15.95, "magnetic_order": "ferrimagnetic", "kind_of_order_is_decided_in_this_method": false, "net_moment_μB_per_formula_unit": 4.0, "dimensions_of_bonding": 3, "is_polar": false, "nearest_neighbours_Å": {"Co–F": 1.83, "Ag–F": 2.32, "Cs–F": 3.04}, "neighbours": {"Cs": "11 F at 3.04 to 3.42 Å [2 more F at 3.71 Å]", "Ag": "6 F (2 at 2.32 and 4 at 2.47 Å) [AgF₆ octahedron, angles 68 to 112°]", "Co1 and Co2": "6 F at 1.83 to 1.97 Å [CoF₆ octahedron, angles 85 to 95°]", "F1": "1 Co at 1.85 Å, 1 Ag at 2.32 Å (Co–F–Ag 128°) and 1 Cs at 3.18 Å", "F2 and F3": "2 Co at 1.95 to 1.97 Å (141 to 144° apart) and 2 Cs at 3.30 to 3.42 Å", "F4": "1 Co at 1.83 Å, 1 Ag at 2.47 Å (Co–F–Ag 116°) and 2 Cs at 3.04 and 3.23 Å"}, "shortest_distances_of_other_pairs_Å": {"Ag–Co": 3.66, "Co–Co": 3.7}, "lowest_mixture_of_other_formulas": [{"formula": "CsCo2F6", "space_group": "Imma", "share_of_atoms": 0.5, "formation_energy_eV_per_atom": -2.489, "structure_is_by_analogy": true}, {"formula": "CsCoF4", "space_group": "I4/mcm", "share_of_atoms": 0.333, "formation_energy_eV_per_atom": -2.541, "structure_is_from": "the Materials Project"}, {"formula": "AgF2", "space_group": "Pbca", "share_of_atoms": 0.167, "formation_energy_eV_per_atom": -1.342, "structure_is_from": "the Materials Project"}], "energy_above_that_mixture_meV_per_atom": -17}, "notes_on_the_results": {"notes": ["DFT reaches this structure both by itself and after a learned potential has taken the relaxation's first steps. No distortion of lower symmetry was looked for, except any that an order of spins or orbitals brings, so the crystal may be unstable against one.", "The crystal's relaxation began in space group R-3m with 18 atoms in the primitive cell, and didn't keep that symmetry.", "Through its 6 F, Ag shares corners with 6 Co. Through its 6 F, each Co shares corners with 2 Ag and 4 Co (Co–F–Co 141 to 144°). That count leaves out Cs.", "Another structure of this formula, one from Alexandria in space group R-3m, lies 2 meV per atom above the crystal, which counts as a tie, and has nearly the same volume.", "The magnetic order is undecided, since the lowest states are too close to rank with confidence.", "The gap depends on the order: in r²SCAN+U and on the same k-points, another state, with opposed spins and no net moment, has a gap that is 0.15 eV wider.", "Occupations of the d shells' natural orbitals, out of 1 for each spin, with U = 2.3 eV on Co: Co2, majority 1.00 × 3, 0.99 × 2 and minority 1.00, 0.31, 0.16, 0.15, 0.12; Co1, majority 1.00 × 3, 0.99 × 2 and minority 1.00, 0.32, 0.17, 0.15, 0.11.", "The electrons with a U may settle in several states, and this is the lowest that a search found in this cell. The orbitals with a U have less symmetry than the starting structure, and the atoms were free to follow.", "The band gap runs from the top of the valence bands at the zone-boundary point k = (0.5, 0.5, −0.5) in the majority spin to the bottom of the conduction bands at the zone-boundary point k = (1, 0, 0) in the other. The least direct gap within one spin lies at the zone-boundary point k = (1, 0, 0). Here k is in the reciprocal axes of the conventional cell."]}, "run_times": {"relaxation_and_ground_state": ["The learned potential PET-OMat, first guess at the structure, which DFT may not use (18 atoms): 13 s on 4 vCPUs (AMD EPYC).", "r²SCAN+U single point, 14 runs (18 atoms): from 13 s (50 k-points, light settings) to 41 s (3×3×3 k-mesh, spin-polarised) on 4 vCPUs (Intel Xeon), summing to 6.0 min.", "r²SCAN+U single point, 11 runs (spin-polarised): from 11 s (36 atoms, 25 k-points, light settings) to 2.6 min (36 atoms, 108 k-points) on 16 vCPUs, summing to 6.5 min.", "r²SCAN+U search for the lowest filling of the orbitals, 5 runs (18 atoms, 2×2×2 k-mesh, spin-polarised, light settings): 35 s to 7.3 min each on 4 vCPUs (Intel Xeon), summing to 17 min.", "r²SCAN+U relaxation, 8 runs (spin-polarised): from 12 s (18 atoms, 3×3×3 k-mesh, 5 steps) to 70 s (36 atoms, 32 k-points, 9 steps) on 16 vCPUs, summing to 4.0 min.", "r²SCAN+U single point with band energies, 2 runs (18 atoms, 6×6×6 k-mesh, spin-polarised): 44 s (bands at 45 k-points) and 48 s (bands at 142 k-points) on 16 vCPUs (Intel Xeon).", "Together these used 4.8 vCPU-hours."]}}